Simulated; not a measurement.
{"formula": "BiRhSe", "space_group": "P2_13", "property": "vacancy", "of": {"defect": "Se vacancy", "charge": 0}, "method": {"name": "r²SCAN supercell, relaxed in a fixed cell", "program": "dft", "known_error": "In 25 pure metals the vacancy's energy was 0.3 eV from the measured one on average and up to 1.1 eV off, and five vacancies other than O's in compounds with a gap were 0.2 to 1.1 eV too low; no alloy or metallic compound was checked, and of magnetic compounds only two oxides, whose O vacancies were 0.3 and 0.9 eV too high."}, "notes": ["It is in a supercell of 72 atoms that repeats every 11.0 Å.", "In the compound the chemical potential of Se is at most its element's, and wherever it is lower, the vacancy costs less by as much.", "Only the neutral defect was calculated, though in a crystal with a gap a charged one may cost less.", "The values leave out spin–orbit coupling.", "The remaining notes are on the crystal's structure and ground state.", "Without spin–orbit coupling, the gap in r²SCAN of a compound of Pb, Bi or Po can be far wider than the real one, as it is in PbTe and Bi₂Te₃.", "With spin–orbit coupling a gap in r²SCAN is usually too narrow, so it needn't be nearer the real one than the gap without."], "structure": {"cell": {"a": 6.34}, "sites": [["Bi", "4a", 0.371, 0.371, 0.371], ["Rh", "4a", 0.0125, 0.0125, 0.0125], ["Se", "4a", 0.622, 0.622, 0.622]], "relaxed_in": "r²SCAN", "starting_structure": "a calculated one from the Materials Project"}, "values": {"formation_energy_with_its_atom_put_in_its_element_eV": 3.06, "the_same_with_no_atom_moved_eV": 3.39, "element_as": "trigonal Se (space group P3_121)", "change_of_net_moment_muB": 0.0}, "ground_state": {"method": "r²SCAN", "program": "dft", "energy_above_hull_meV_per_atom": 0, "magnetic_order": "none"}, "notes_on_the_results": {"notes": ["Relaxing moves the nearest atoms: 3 Rh by 0.09 Å outwards; 1 Bi by 0.49 Å inwards.", "The crystal's gap in r²SCAN is 0.44 eV, and the vacancy leaves no level deep in it, and no free electrons or holes. Its filled levels lie in the valence band or near it, so any electrons that it frees lie that low, which doesn't rule out a deep donor.", "A learned potential (PET-OMat) gave DFT its first guess, and found no other low minimum by pushing the atoms around this vacancy. From the undistorted crystal, DFT reached the same energy."]}, "run_times": {"this_property": ["The learned potential PET-OMat, relaxations of a supercell with a vacancy (71 atoms, 1 defect position): 41 s on 16 vCPUs (AMD EPYC).", "r²SCAN relaxation in a fixed cell, 3 runs (9 k-points): from 83 s (72 atoms, 4 steps) to 2.9 min (71 atoms, 8 steps) on 16 vCPUs (Intel Xeon), summing to 6.2 min.", "r²SCAN single point, 6 runs (71 atoms): from 54 s (9 k-points) to 4.1 min (30 k-points) on 16 vCPUs (Intel Xeon), summing to 16 min.", "r²SCAN single point, 2 runs (12 atoms): 26 s (54 k-points) and 52 s (180 k-points) on 4 vCPUs (Intel Xeon).", "Together these used 6.1 vCPU-hours.", "Its runs, timed or not, include those on the perfect crystal, but not any shared ones behind its element's energy."]}}